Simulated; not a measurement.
{"material": "monolayer MoS₂ on Cu(100)", "family": "contacts to monolayer semiconductors", "design": {"channel": "MoS2", "contact": "Cu", "face": "(100)"}, "system": "monolayer MoS₂ on Cu(100)", "channel": "MoS₂", "contact": "Cu", "contact_structure": "fcc", "contact_face": "(100)", "method": "One unstrained sheet on a slab of the contact, relaxed in r²SCAN+rVV10 by our DFT code, with 0.1 eV of Gaussian smearing, from a structure that the learned potential PET-MAD had chosen and relaxed. The free sheet's HSE06 band edges, with spin–orbit shifts from r²SCAN in VASP, are placed by the electrostatic potential at the sheet's innermost atoms. The values are the cells' weighted mean.", "check_against_measurements": {"summary": "Against published spectra of 18 monolayers on clean conductors (such as those of Bruix et al.), hole barriers were 0.20 eV off (root mean square, and 0.64 at worst), and the change from one channel to another 0.13 eV off, while three monolayer transistors' electron barriers (Xing et al. and Liu et al.) were 0.16 to 0.63 eV under the calculated ones. The change from one contact to another is much less sure: in those spectra it was 0.23 eV off, no better than predicting no change (0.20), and in devices, mostly of thicker flakes that were calculated as one sheet, it was 0.34 eV off against 0.42, a gain that rests on one laboratory's series, with only 5 of 14 large calculated changes measured at half their size or more. One more measured contact gave no result, as its relaxation didn't settle. A later comparison, with one spectrum each of MoSSe, WSSe, PtTe₂, phosphorene, arsenene and PbI₂ (such as that of Sakano et al.), was worse: their hole barriers were 0.38 eV off (0.73 for phosphorene), and a change of channel 0.41 eV, against 0.73 for predicting none. Beyond those, only the dichalcogenides of Mo and W, PtSe₂, InSe and GaSe were compared. The other properties, the metallic compounds and most of the other contacts weren't.", "properties": {"electron barrier": {"bar": "missed, with an error of 0.23 eV in a change of contact in spectra, against 0.20 for predicting no change, though it met the bar in devices and, over all the spectra, for a change of channel", "least_change_taken_as_resolved": "0.45 eV"}, "hole barrier": {"bar": "missed, with an error of 0.23 eV in a change of contact in spectra, against 0.20 for predicting no change, though it met the bar in devices and, over all the spectra, for a change of channel", "least_change_taken_as_resolved": "0.45 eV"}}, "failed": {"a barrier's change between two contacts, against spectra": "an error in a change of 0.23 eV, against a bar of 0.40 and 0.20 for predicting no change, though it beat that against devices"}}, "limits": "This is an ideal, clean and static contact to an undoped sheet, unlike a metal that is evaporated straight onto one. The free sheet's edges are moved rigidly, which leaves out the contact's screening of the gap and the mixing of their states. Barriers read from transistors can be far lower. Only Fe, Co and Ni have spin, and no charge density wave is looked for. The sheet can shift one thin slab's work function by up to about 0.3 eV.", "caution": "Some of these results are doubtful; see the notes after them.", "definitions": "The electron barrier is the sheet's conduction edge less the Fermi level, and the hole barrier the Fermi level less its valence edge. The spacing is between the two facing planes of atoms. The work of separation parts the two without letting either relax.", "free_sheet": {"lattice_A": [3.172, 3.172], "ionisation_energy_eV": 6.305, "electron_affinity_eV": 4.228}, "values": {"electron_barrier_eV": 0.558, "hole_barrier_eV": 1.52, "work_function_of_slab_underside_eV": 4.677, "vacuum_level_change_on_adding_sheet_eV": 0.109, "rigid_work_of_separation_J_per_m2": 1.091, "spacing_between_outer_planes_A": 2.243}, "cells": [{"contact_thickness": "5 planes", "contact_strains": [0.0161, -0.0162], "area_A2": 139.44, "weight": 0.5, "values": {"electron_barrier_eV": 0.569, "hole_barrier_eV": 1.509, "work_function_of_slab_underside_eV": 4.655, "vacuum_level_change_on_adding_sheet_eV": 0.148, "rigid_work_of_separation_J_per_m2": 1.107, "spacing_between_outer_planes_A": 2.242}, "largest_force_eV_per_A": 0.039, "structure_from_learned_potential": {"cell_A": [[-3.172, 10.989, 0.0], [-12.689, 0.0, 0.0], [0.0, 0.0, 26.48]], "symbols": ["Mo", "S", "S", "Mo", "S", "S", "Mo", "S", "S", "Mo", "S", "S", "Mo", "S", "S", "Mo", "S", "S", "Mo", "S", "S", "Mo", "S", "S", "Mo", "S", "S", "Mo", "S", "S", "Mo", "S", "S", "Mo", "S", "S", "Mo", "S", "S", "Mo", "S", "S", "Mo", "S", "S", "Mo", "S", "S", "Cu", "Cu", "Cu", "Cu", "Cu", "Cu", "Cu", "Cu", "Cu", "Cu", "Cu", "Cu", "Cu", "Cu", "Cu", "Cu", "Cu", "Cu", "Cu", "Cu", "Cu", "Cu", "Cu", "Cu", "Cu", "Cu", "Cu", "Cu", "Cu", "Cu", "Cu", "Cu", "Cu", "Cu", "Cu", "Cu", "Cu", "Cu", "Cu", "Cu", "Cu", "Cu", "Cu", "Cu", "Cu", "Cu", "Cu", "Cu", "Cu", "Cu", "Cu", "Cu", "Cu", "Cu", "Cu", "Cu", "Cu", "Cu", "Cu", "Cu", "Cu", "Cu", "Cu", "Cu", "Cu", "Cu", "Cu", "Cu", "Cu", "Cu", "Cu", "Cu", "Cu", "Cu", "Cu", "Cu", "Cu", "Cu", "Cu", "Cu", "Cu", "Cu", "Cu", "Cu", "Cu", "Cu", "Cu", "Cu", "Cu", "Cu", "Cu", "Cu", "Cu", "Cu", "Cu", "Cu", "Cu", "Cu", "Cu", "Cu", "Cu", "Cu", "Cu", "Cu", "Cu", "Cu", "Cu", "Cu", "Cu", "Cu"], "positions_A": [[-12.027, 9.133, 17.906], [-12.002, 10.978, 19.446], [-12.028, 10.925, 16.289], [-13.601, 11.874, 17.899], [-13.59, 13.716, 19.443], [-13.597, 13.684, 16.305], [-15.196, 14.624, 17.9], [-15.185, 16.455, 19.464], [-15.194, 16.452, 16.339], [-16.782, 17.381, 17.916], [-16.777, 19.214, 19.48], [-16.794, 19.209, 16.351], [-8.848, 9.148, 17.867], [-8.856, 10.981, 19.426], [-8.829, 10.992, 16.27], [-10.432, 11.89, 17.861], [-10.432, 13.719, 19.426], [-10.436, 13.742, 16.257], [-12.011, 14.632, 17.873], [-12.01, 16.464, 19.435], [-12.048, 16.484, 16.281], [-13.61, 17.376, 17.897], [-13.593, 19.216, 19.447], [-13.64, 19.195, 16.3], [-5.681, 9.164, 17.896], [-5.693, 10.996, 19.458], [-5.67, 11.014, 16.332], [-7.269, 11.911, 17.885], [-7.28, 13.748, 19.437], [-7.269, 13.769, 16.308], [-8.867, 14.665, 17.872], [-8.864, 16.489, 19.435], [-8.853, 16.514, 16.28], [-10.442, 17.407, 17.871], [-10.447, 19.23, 19.438], [-10.42, 19.246, 16.279], [-2.508, 9.151, 17.922], [-2.504, 10.991, 19.472], [-2.516, 10.968, 16.334], [-4.095, 11.915, 17.909], [-4.097, 13.74, 19.466], [-4.085, 13.717, 16.291], [-5.671, 14.661, 17.894], [-5.691, 16.478, 19.463], [-5.659, 16.482, 16.308], [-7.264, 17.407, 17.892], [-7.279, 19.227, 19.467], [-7.245, 19.248, 16.334], [0.041, -0.013, 14.116], [-1.621, 5.491, 14.114], [-1.983, 2.96, 14.116], [-2.446, 0.453, 14.108], [-3.634, 8.47, 14.109], [-4.034, 5.956, 14.102], [-4.429, 3.437, 14.112], [-4.931, 0.968, 14.116], [-6.093, 8.952, 14.107], [-6.454, 6.445, 14.114], [-6.912, 3.971, 14.114], [-7.38, 1.538, 14.108], [-8.524, 9.495, 14.1], [-8.911, 6.99, 14.107], [-9.366, 4.547, 14.119], [-9.842, 2.064, 14.116], [-10.969, 10.031, 14.112], [-11.35, 7.538, 14.122], [-11.843, 5.047, 14.114], [-12.27, 2.515, 14.122], [-13.387, 10.522, 14.121], [-13.828, 8.011, 14.113], [-11.247, 0.999, 12.346], [-12.833, 6.494, 12.346], [-13.266, 3.996, 12.346], [-1.009, 1.498, 12.346], [-14.852, 9.491, 12.346], [-2.596, 6.993, 12.346], [-3.028, 4.496, 12.346], [-3.461, 1.998, 12.346], [-4.614, 9.99, 12.346], [-5.047, 7.493, 12.346], [-5.479, 4.995, 12.346], [-5.912, 2.498, 12.346], [-7.066, 10.49, 12.346], [-7.498, 7.992, 12.346], [-7.931, 5.495, 12.346], [-8.363, 2.997, 12.346], [-6.345, 0.0, 12.346], [-9.95, 8.492, 12.346], [-10.382, 5.994, 12.346], [-10.815, 3.496, 12.346], [-8.796, 0.5, 12.346], [-12.401, 8.991, 12.346], [-9.805, 1.998, 10.547], [-11.391, 7.493, 10.547], [-11.824, 4.995, 10.547], [-12.257, 2.498, 10.547], [-13.41, 10.49, 10.547], [-13.843, 7.992, 10.547], [-14.275, 5.495, 10.547], [-2.019, 2.997, 10.547], [-12.689, 0.0, 10.547], [-3.605, 8.492, 10.547], [-4.037, 5.994, 10.547], [-4.47, 3.496, 10.547], [-2.451, 0.5, 10.547], [-6.056, 8.991, 10.547], [-6.489, 6.494, 10.547], [-6.921, 3.996, 10.547], [-4.903, 0.999, 10.547], [-8.508, 9.491, 10.547], [-8.94, 6.993, 10.547], [-9.373, 4.496, 10.547], [-7.354, 1.498, 10.547], [-10.959, 9.99, 10.547], [-8.363, 2.997, 8.739], [-9.95, 8.492, 8.739], [-10.382, 5.994, 8.739], [-10.815, 3.496, 8.739], [-8.796, 0.5, 8.739], [-12.401, 8.991, 8.739], [-12.833, 6.494, 8.739], [-13.266, 3.996, 8.739], [-11.247, 0.999, 8.739], [-14.852, 9.491, 8.739], [-2.596, 6.993, 8.739], [-3.028, 4.496, 8.739], [-1.009, 1.498, 8.739], [-4.614, 9.99, 8.739], [-5.047, 7.493, 8.739], [-5.479, 4.995, 8.739], [-3.461, 1.998, 8.739], [-7.066, 10.49, 8.739], [-7.498, 7.992, 8.739], [-7.931, 5.495, 8.739], [-5.912, 2.498, 8.739], [-6.345, 0.0, 8.739], [-6.921, 3.996, 7.0], [-8.508, 9.491, 7.0], [-8.94, 6.993, 7.0], [-9.373, 4.496, 7.0], [-7.354, 1.498, 7.0], [-10.959, 9.99, 7.0], [-11.391, 7.493, 7.0], [-11.824, 4.995, 7.0], [-9.805, 1.998, 7.0], [-13.41, 10.49, 7.0], [-13.843, 7.992, 7.0], [-1.586, 5.495, 7.0], [-12.257, 2.498, 7.0], [0.0, 0.0, 7.0], [-3.605, 8.492, 7.0], [-4.037, 5.994, 7.0], [-2.019, 2.997, 7.0], [-2.451, 0.5, 7.0], [-6.056, 8.991, 7.0], [-6.489, 6.494, 7.0], [-4.47, 3.496, 7.0], [-4.903, 0.999, 7.0]]}, "structure_after_dft": {"cell_A": [[-3.172, 10.989, 0.0], [-12.689, 0.0, 0.0], [0.0, 0.0, 26.48]], "symbols": ["Mo", "S", "S", "Mo", "S", "S", "Mo", "S", "S", "Mo", "S", "S", "Mo", "S", "S", "Mo", "S", "S", "Mo", "S", "S", "Mo", "S", "S", "Mo", "S", "S", "Mo", "S", "S", "Mo", "S", "S", "Mo", "S", "S", "Mo", "S", "S", "Mo", "S", "S", "Mo", "S", "S", "Mo", "S", "S", "Cu", "Cu", "Cu", "Cu", "Cu", "Cu", "Cu", "Cu", "Cu", "Cu", "Cu", "Cu", "Cu", "Cu", "Cu", "Cu", "Cu", "Cu", "Cu", "Cu", "Cu", "Cu", "Cu", "Cu", "Cu", "Cu", "Cu", "Cu", "Cu", "Cu", "Cu", "Cu", "Cu", "Cu", "Cu", "Cu", "Cu", "Cu", "Cu", "Cu", "Cu", "Cu", "Cu", "Cu", "Cu", "Cu", "Cu", "Cu", "Cu", "Cu", "Cu", "Cu", "Cu", "Cu", "Cu", "Cu", "Cu", "Cu", "Cu", "Cu", "Cu", "Cu", "Cu", "Cu", "Cu", "Cu", "Cu", "Cu", "Cu", "Cu", "Cu", "Cu", "Cu", "Cu", "Cu", "Cu", "Cu", "Cu", "Cu", "Cu", "Cu", "Cu", "Cu", "Cu", "Cu", "Cu", "Cu", "Cu", "Cu", "Cu", "Cu", "Cu", "Cu", "Cu", "Cu", "Cu", "Cu", "Cu", "Cu", "Cu", "Cu", "Cu", "Cu", "Cu", "Cu", "Cu", "Cu", "Cu", "Cu", "Cu"], "positions_A": [[-12.023, 9.133, 17.942], [-11.998, 10.977, 19.476], [-12.035, 10.918, 16.316], [-13.601, 11.875, 17.936], [-13.588, 13.713, 19.482], [-13.59, 13.676, 16.34], [-15.186, 14.625, 17.937], [-15.181, 16.453, 19.5], [-15.185, 16.446, 16.371], [-16.773, 17.382, 17.955], [-16.773, 19.216, 19.512], [-16.792, 19.209, 16.386], [-8.852, 9.152, 17.89], [-8.852, 10.98, 19.448], [-8.825, 11.001, 16.301], [-10.432, 11.886, 17.894], [-10.426, 13.716, 19.455], [-10.438, 13.741, 16.308], [-12.015, 14.63, 17.917], [-12.004, 16.466, 19.47], [-12.057, 16.47, 16.323], [-13.608, 17.374, 17.939], [-13.586, 19.22, 19.476], [-13.653, 19.183, 16.328], [-5.675, 9.174, 17.918], [-5.698, 10.997, 19.485], [-5.664, 11.033, 16.358], [-7.266, 11.924, 17.916], [-7.282, 13.754, 19.47], [-7.273, 13.786, 16.337], [-8.86, 14.673, 17.907], [-8.864, 16.5, 19.459], [-8.861, 16.522, 16.304], [-10.444, 17.408, 17.898], [-10.446, 19.237, 19.451], [-10.418, 19.252, 16.3], [-2.504, 9.156, 17.964], [-2.504, 10.994, 19.508], [-2.525, 10.973, 16.373], [-4.096, 11.915, 17.952], [-4.098, 13.747, 19.496], [-4.09, 13.723, 16.342], [-5.678, 14.668, 17.931], [-5.693, 16.487, 19.491], [-5.642, 16.488, 16.345], [-7.262, 17.411, 17.917], [-7.283, 19.229, 19.488], [-7.228, 19.259, 16.363], [0.062, -0.013, 14.118], [-1.64, 5.491, 14.107], [-1.969, 2.953, 14.1], [-2.446, 0.438, 14.107], [-3.649, 8.465, 14.11], [-4.045, 5.945, 14.071], [-4.422, 3.421, 14.105], [-4.947, 0.957, 14.091], [-6.115, 8.938, 14.087], [-6.453, 6.438, 14.094], [-6.916, 3.97, 14.079], [-7.389, 1.553, 14.091], [-8.527, 9.497, 14.076], [-8.908, 6.996, 14.059], [-9.367, 4.567, 14.103], [-9.848, 2.073, 14.107], [-10.965, 10.037, 14.073], [-11.339, 7.551, 14.104], [-11.853, 5.063, 14.116], [-12.271, 2.511, 14.081], [-13.369, 10.522, 14.084], [-13.821, 8.023, 14.119], [-11.247, 0.999, 12.327], [-12.833, 6.494, 12.327], [-13.266, 3.996, 12.327], [-1.009, 1.498, 12.327], [-14.852, 9.491, 12.327], [-2.596, 6.993, 12.327], [-3.028, 4.496, 12.327], [-3.461, 1.998, 12.327], [-4.614, 9.99, 12.327], [-5.047, 7.493, 12.327], [-5.479, 4.995, 12.327], [-5.912, 2.498, 12.327], [-7.066, 10.49, 12.327], [-7.498, 7.992, 12.327], [-7.931, 5.495, 12.327], [-8.363, 2.997, 12.327], [-6.345, 0.0, 12.327], [-9.95, 8.492, 12.327], [-10.382, 5.994, 12.327], [-10.815, 3.496, 12.327], [-8.796, 0.5, 12.327], [-12.401, 8.991, 12.327], [-9.805, 1.998, 10.527], [-11.391, 7.493, 10.527], [-11.824, 4.995, 10.527], [-12.257, 2.498, 10.527], [-13.41, 10.49, 10.527], [-13.843, 7.992, 10.527], [-14.275, 5.495, 10.527], [-2.019, 2.997, 10.527], [-12.689, 0.0, 10.527], [-3.605, 8.492, 10.527], [-4.037, 5.994, 10.527], [-4.47, 3.496, 10.527], [-2.451, 0.5, 10.527], [-6.056, 8.991, 10.527], [-6.489, 6.494, 10.527], [-6.921, 3.996, 10.527], [-4.903, 0.999, 10.527], [-8.508, 9.491, 10.527], [-8.94, 6.993, 10.527], [-9.373, 4.496, 10.527], [-7.354, 1.498, 10.527], [-10.959, 9.99, 10.527], [-8.363, 2.997, 8.733], [-9.95, 8.492, 8.733], [-10.382, 5.994, 8.733], [-10.815, 3.496, 8.733], [-8.796, 0.5, 8.733], [-12.401, 8.991, 8.733], [-12.833, 6.494, 8.733], [-13.266, 3.996, 8.733], [-11.247, 0.999, 8.733], [-14.852, 9.491, 8.733], [-2.596, 6.993, 8.733], [-3.028, 4.496, 8.733], [-1.009, 1.498, 8.733], [-4.614, 9.99, 8.733], [-5.047, 7.493, 8.733], [-5.479, 4.995, 8.733], [-3.461, 1.998, 8.733], [-7.066, 10.49, 8.733], [-7.498, 7.992, 8.733], [-7.931, 5.495, 8.733], [-5.912, 2.498, 8.733], [-6.345, 0.0, 8.733], [-6.921, 3.996, 7.0], [-8.508, 9.491, 7.0], [-8.94, 6.993, 7.0], [-9.373, 4.496, 7.0], [-7.354, 1.498, 7.0], [-10.959, 9.99, 7.0], [-11.391, 7.493, 7.0], [-11.824, 4.995, 7.0], [-9.805, 1.998, 7.0], [-13.41, 10.49, 7.0], [-13.843, 7.992, 7.0], [-1.586, 5.495, 7.0], [-12.257, 2.498, 7.0], [0.0, 0.0, 7.0], [-3.605, 8.492, 7.0], [-4.037, 5.994, 7.0], [-2.019, 2.997, 7.0], [-2.451, 0.5, 7.0], [-6.056, 8.991, 7.0], [-6.489, 6.494, 7.0], [-4.47, 3.496, 7.0], [-4.903, 0.999, 7.0]]}}, {"contact_thickness": "6 planes", "contact_strains": [0.0161, -0.0162], "area_A2": 139.44, "weight": 0.5, "values": {"electron_barrier_eV": 0.547, "hole_barrier_eV": 1.531, "work_function_of_slab_underside_eV": 4.698, "vacuum_level_change_on_adding_sheet_eV": 0.069, "rigid_work_of_separation_J_per_m2": 1.075, "spacing_between_outer_planes_A": 2.244}, "largest_force_eV_per_A": 0.019, "structure_from_learned_potential": {"cell_A": [[-3.172, 10.989, 0.0], [-12.689, 0.0, 0.0], [0.0, 0.0, 28.277]], "symbols": ["Mo", "S", "S", "Mo", "S", "S", "Mo", "S", "S", "Mo", "S", "S", "Mo", "S", "S", "Mo", "S", "S", "Mo", "S", "S", "Mo", "S", "S", "Mo", "S", "S", "Mo", "S", "S", "Mo", "S", "S", "Mo", "S", "S", "Mo", "S", "S", "Mo", "S", "S", "Mo", "S", "S", "Mo", "S", "S", "Cu", "Cu", "Cu", "Cu", "Cu", "Cu", "Cu", "Cu", "Cu", "Cu", "Cu", "Cu", "Cu", "Cu", "Cu", "Cu", "Cu", "Cu", "Cu", "Cu", "Cu", "Cu", "Cu", "Cu", "Cu", "Cu", "Cu", "Cu", "Cu", "Cu", "Cu", "Cu", "Cu", "Cu", "Cu", "Cu", "Cu", "Cu", "Cu", "Cu", "Cu", "Cu", "Cu", "Cu", "Cu", "Cu", "Cu", "Cu", "Cu", "Cu", "Cu", "Cu", "Cu", "Cu", "Cu", "Cu", "Cu", "Cu", "Cu", "Cu", "Cu", "Cu", "Cu", "Cu", "Cu", "Cu", "Cu", "Cu", "Cu", "Cu", "Cu", "Cu", "Cu", "Cu", "Cu", "Cu", "Cu", "Cu", "Cu", "Cu", "Cu", "Cu", "Cu", "Cu", "Cu", "Cu", "Cu", "Cu", "Cu", "Cu", "Cu", "Cu", "Cu", "Cu", "Cu", "Cu", "Cu", "Cu", "Cu", "Cu", "Cu", "Cu", "Cu", "Cu", "Cu", "Cu", "Cu", "Cu", "Cu", "Cu", "Cu", "Cu", "Cu", "Cu", "Cu", "Cu", "Cu", "Cu", "Cu", "Cu", "Cu", "Cu", "Cu", "Cu", "Cu", "Cu", "Cu", "Cu", "Cu", "Cu", "Cu", "Cu"], "positions_A": [[-15.919, 3.192, 19.671], [-15.917, 5.017, 21.233], [-15.904, 5.041, 18.079], [-17.494, 5.935, 19.668], [-17.5, 7.757, 21.234], [-17.47, 7.774, 18.077], [-19.073, 8.663, 19.664], [-19.081, 10.496, 21.223], [-19.053, 10.511, 18.069], [-20.658, 11.408, 19.658], [-20.658, 13.236, 21.224], [-20.66, 13.26, 18.056], [-12.722, 3.187, 19.693], [-12.742, 5.006, 21.262], [-12.711, 5.009, 18.107], [-14.315, 5.934, 19.691], [-14.33, 7.754, 21.266], [-14.297, 7.774, 18.132], [-15.904, 8.68, 19.694], [-15.917, 10.512, 21.256], [-15.894, 10.53, 18.132], [-17.493, 11.428, 19.684], [-17.504, 13.265, 21.236], [-17.493, 13.286, 18.108], [-9.56, 3.151, 19.697], [-9.548, 4.983, 21.261], [-9.558, 4.98, 18.136], [-11.145, 5.908, 19.713], [-11.139, 7.742, 21.277], [-11.158, 7.737, 18.149], [-12.732, 8.668, 19.72], [-12.728, 10.508, 21.27], [-12.741, 10.483, 18.132], [-14.32, 11.431, 19.707], [-14.321, 13.256, 21.264], [-14.31, 13.232, 18.089], [-6.373, 3.161, 19.67], [-6.374, 4.993, 21.232], [-6.412, 5.013, 18.078], [-7.973, 5.906, 19.694], [-7.956, 7.745, 21.244], [-8.005, 7.724, 18.096], [-9.561, 8.65, 19.703], [-9.538, 10.495, 21.244], [-9.563, 10.442, 18.086], [-11.136, 11.39, 19.696], [-11.126, 13.234, 21.24], [-11.132, 13.202, 18.103], [0.008, -0.045, 15.904], [-1.585, 5.456, 15.9], [-1.975, 2.936, 15.909], [-2.48, 0.465, 15.911], [-3.643, 8.453, 15.903], [-4.004, 5.945, 15.91], [-4.459, 3.469, 15.91], [-4.929, 1.038, 15.904], [-6.073, 8.992, 15.896], [-6.46, 6.487, 15.904], [-6.916, 4.047, 15.917], [-7.391, 1.565, 15.913], [-8.516, 9.532, 15.908], [-8.898, 7.041, 15.92], [-9.394, 4.55, 15.91], [-9.819, 2.017, 15.918], [-10.934, 10.023, 15.917], [-11.377, 7.513, 15.91], [-11.862, 4.994, 15.91], [-12.219, 2.463, 15.913], [-13.367, 10.478, 15.912], [-13.872, 7.972, 15.905], [-11.247, 0.999, 14.14], [-12.833, 6.494, 14.14], [-13.266, 3.996, 14.14], [-1.009, 1.498, 14.14], [-14.852, 9.491, 14.14], [-2.596, 6.993, 14.14], [-3.028, 4.496, 14.14], [-3.461, 1.998, 14.14], [-4.614, 9.99, 14.14], [-5.047, 7.493, 14.14], [-5.479, 4.995, 14.14], [-5.912, 2.498, 14.14], [-7.066, 10.49, 14.14], [-7.498, 7.992, 14.14], [-7.931, 5.495, 14.14], [-8.363, 2.997, 14.14], [-6.345, 0.0, 14.14], [-9.95, 8.492, 14.14], [-10.382, 5.994, 14.14], [-10.815, 3.496, 14.14], [-8.796, 0.5, 14.14], [-12.401, 8.991, 14.14], [-9.805, 1.998, 12.344], [-11.391, 7.493, 12.344], [-11.824, 4.995, 12.344], [-12.257, 2.498, 12.344], [-13.41, 10.49, 12.344], [-13.843, 7.992, 12.344], [-14.275, 5.495, 12.344], [-2.019, 2.997, 12.344], [-12.689, 0.0, 12.344], [-3.605, 8.492, 12.344], [-4.037, 5.994, 12.344], [-4.47, 3.496, 12.344], [-2.451, 0.5, 12.344], [-6.056, 8.991, 12.344], [-6.489, 6.494, 12.344], [-6.921, 3.996, 12.344], [-4.903, 0.999, 12.344], [-8.508, 9.491, 12.344], [-8.94, 6.993, 12.344], [-9.373, 4.496, 12.344], [-7.354, 1.498, 12.344], [-10.959, 9.99, 12.344], [-8.363, 2.997, 10.548], [-9.95, 8.492, 10.548], [-10.382, 5.994, 10.548], [-10.815, 3.496, 10.548], [-8.796, 0.5, 10.548], [-12.401, 8.991, 10.548], [-12.833, 6.494, 10.548], [-13.266, 3.996, 10.548], [-11.247, 0.999, 10.548], [-14.852, 9.491, 10.548], [-2.596, 6.993, 10.548], [-3.028, 4.496, 10.548], [-1.009, 1.498, 10.548], [-4.614, 9.99, 10.548], [-5.047, 7.493, 10.548], [-5.479, 4.995, 10.548], [-3.461, 1.998, 10.548], [-7.066, 10.49, 10.548], [-7.498, 7.992, 10.548], [-7.931, 5.495, 10.548], [-5.912, 2.498, 10.548], [-6.345, 0.0, 10.548], [-6.921, 3.996, 8.741], [-8.508, 9.491, 8.741], [-8.94, 6.993, 8.741], [-9.373, 4.496, 8.741], [-7.354, 1.498, 8.741], [-10.959, 9.99, 8.741], [-11.391, 7.493, 8.741], [-11.824, 4.995, 8.741], [-9.805, 1.998, 8.741], [-13.41, 10.49, 8.741], [-13.843, 7.992, 8.741], [-1.586, 5.495, 8.741], [-12.257, 2.498, 8.741], [0.0, 0.0, 8.741], [-3.605, 8.492, 8.741], [-4.037, 5.994, 8.741], [-2.019, 2.997, 8.741], [-2.451, 0.5, 8.741], [-6.056, 8.991, 8.741], [-6.489, 6.494, 8.741], [-4.47, 3.496, 8.741], [-4.903, 0.999, 8.741], [-5.479, 4.995, 7.0], [-7.066, 10.49, 7.0], [-7.498, 7.992, 7.0], [-7.931, 5.495, 7.0], [-5.912, 2.498, 7.0], [-6.345, 0.0, 7.0], [-9.95, 8.492, 7.0], [-10.382, 5.994, 7.0], [-8.363, 2.997, 7.0], [-8.796, 0.5, 7.0], [-12.401, 8.991, 7.0], [-12.833, 6.494, 7.0], [-10.815, 3.496, 7.0], [-11.247, 0.999, 7.0], [-14.852, 9.491, 7.0], [-2.596, 6.993, 7.0], [-13.266, 3.996, 7.0], [-1.009, 1.498, 7.0], [-4.614, 9.99, 7.0], [-5.047, 7.493, 7.0], [-3.028, 4.496, 7.0], [-3.461, 1.998, 7.0]]}, "structure_after_dft": {"cell_A": [[-3.172, 10.989, 0.0], [-12.689, 0.0, 0.0], [0.0, 0.0, 28.277]], "symbols": ["Mo", "S", "S", "Mo", "S", "S", "Mo", "S", "S", "Mo", "S", "S", "Mo", "S", "S", "Mo", "S", "S", "Mo", "S", "S", "Mo", "S", "S", "Mo", "S", "S", "Mo", "S", "S", "Mo", "S", "S", "Mo", "S", "S", "Mo", "S", "S", "Mo", "S", "S", "Mo", "S", "S", "Mo", "S", "S", "Cu", "Cu", "Cu", "Cu", "Cu", "Cu", "Cu", "Cu", "Cu", "Cu", "Cu", "Cu", "Cu", "Cu", "Cu", "Cu", "Cu", "Cu", "Cu", "Cu", "Cu", "Cu", "Cu", "Cu", "Cu", "Cu", "Cu", "Cu", "Cu", "Cu", "Cu", "Cu", "Cu", "Cu", "Cu", "Cu", "Cu", "Cu", "Cu", "Cu", "Cu", "Cu", "Cu", "Cu", "Cu", "Cu", "Cu", "Cu", "Cu", "Cu", "Cu", "Cu", "Cu", "Cu", "Cu", "Cu", "Cu", "Cu", "Cu", "Cu", "Cu", "Cu", "Cu", "Cu", "Cu", "Cu", "Cu", "Cu", "Cu", "Cu", "Cu", "Cu", "Cu", "Cu", "Cu", "Cu", "Cu", "Cu", "Cu", "Cu", "Cu", "Cu", "Cu", "Cu", "Cu", "Cu", "Cu", "Cu", "Cu", "Cu", "Cu", "Cu", "Cu", "Cu", "Cu", "Cu", "Cu", "Cu", "Cu", "Cu", "Cu", "Cu", "Cu", "Cu", "Cu", "Cu", "Cu", "Cu", "Cu", "Cu", "Cu", "Cu", "Cu", "Cu", "Cu", "Cu", "Cu", "Cu", "Cu", "Cu", "Cu", "Cu", "Cu", "Cu", "Cu", "Cu", "Cu", "Cu", "Cu", "Cu", "Cu", "Cu"], "positions_A": [[-15.914, 3.2, 19.708], [-15.918, 5.03, 21.257], [-15.912, 5.052, 18.107], [-17.5, 5.936, 19.698], [-17.499, 7.766, 21.249], [-17.468, 7.784, 18.103], [-19.079, 8.67, 19.689], [-19.076, 10.498, 21.247], [-19.047, 10.522, 18.103], [-20.655, 11.406, 19.693], [-20.651, 13.234, 21.254], [-20.663, 13.261, 18.105], [-12.731, 3.193, 19.733], [-12.745, 5.015, 21.291], [-12.692, 5.015, 18.149], [-14.314, 5.94, 19.718], [-14.334, 7.757, 21.29], [-14.278, 7.787, 18.165], [-15.897, 8.693, 19.72], [-15.921, 10.516, 21.286], [-15.888, 10.552, 18.16], [-17.49, 11.444, 19.717], [-17.508, 13.273, 21.272], [-17.498, 13.305, 18.138], [-9.548, 3.15, 19.738], [-9.542, 4.98, 21.299], [-9.548, 4.971, 18.172], [-11.134, 5.909, 19.757], [-11.135, 7.743, 21.314], [-11.156, 7.735, 18.186], [-12.726, 8.674, 19.766], [-12.727, 10.51, 21.311], [-12.75, 10.488, 18.173], [-14.318, 11.432, 19.754], [-14.322, 13.264, 21.298], [-14.313, 13.238, 18.144], [-6.377, 3.159, 19.716], [-6.367, 4.995, 21.269], [-6.423, 5.0, 18.12], [-7.97, 5.902, 19.738], [-7.948, 7.748, 21.275], [-8.018, 7.711, 18.126], [-9.559, 8.647, 19.743], [-9.532, 10.494, 21.274], [-9.57, 10.434, 18.119], [-11.139, 11.389, 19.737], [-11.122, 13.229, 21.281], [-11.124, 13.191, 18.142], [0.006, -0.063, 15.908], [-1.594, 5.444, 15.87], [-1.97, 2.919, 15.905], [-2.497, 0.454, 15.892], [-3.665, 8.435, 15.888], [-4.001, 5.935, 15.894], [-4.464, 3.466, 15.88], [-4.939, 1.052, 15.89], [-6.076, 8.994, 15.874], [-6.456, 6.495, 15.858], [-6.917, 4.068, 15.903], [-7.396, 1.577, 15.908], [-8.512, 9.539, 15.872], [-8.887, 7.055, 15.904], [-9.401, 4.568, 15.916], [-9.821, 2.014, 15.88], [-10.917, 10.025, 15.881], [-11.369, 7.527, 15.92], [-11.878, 4.994, 15.908], [-12.207, 2.453, 15.9], [-13.348, 10.478, 15.919], [-13.886, 7.966, 15.91], [-11.247, 0.999, 14.123], [-12.833, 6.494, 14.123], [-13.266, 3.996, 14.123], [-1.009, 1.498, 14.123], [-14.852, 9.491, 14.123], [-2.596, 6.993, 14.123], [-3.028, 4.496, 14.123], [-3.461, 1.998, 14.123], [-4.614, 9.99, 14.123], [-5.047, 7.493, 14.123], [-5.479, 4.995, 14.123], [-5.912, 2.498, 14.123], [-7.066, 10.49, 14.123], [-7.498, 7.992, 14.123], [-7.931, 5.495, 14.123], [-8.363, 2.997, 14.123], [-6.345, 0.0, 14.123], [-9.95, 8.492, 14.123], [-10.382, 5.994, 14.123], [-10.815, 3.496, 14.123], [-8.796, 0.5, 14.123], [-12.401, 8.991, 14.123], [-9.805, 1.998, 12.322], [-11.391, 7.493, 12.322], [-11.824, 4.995, 12.322], [-12.257, 2.498, 12.322], [-13.41, 10.49, 12.322], [-13.843, 7.992, 12.322], [-14.275, 5.495, 12.322], [-2.019, 2.997, 12.322], [-12.689, 0.0, 12.322], [-3.605, 8.492, 12.322], [-4.037, 5.994, 12.322], [-4.47, 3.496, 12.322], [-2.451, 0.5, 12.322], [-6.056, 8.991, 12.322], [-6.489, 6.494, 12.322], [-6.921, 3.996, 12.322], [-4.903, 0.999, 12.322], [-8.508, 9.491, 12.322], [-8.94, 6.993, 12.322], [-9.373, 4.496, 12.322], [-7.354, 1.498, 12.322], [-10.959, 9.99, 12.322], [-8.363, 2.997, 10.532], [-9.95, 8.492, 10.532], [-10.382, 5.994, 10.532], [-10.815, 3.496, 10.532], [-8.796, 0.5, 10.532], [-12.401, 8.991, 10.532], [-12.833, 6.494, 10.532], [-13.266, 3.996, 10.532], [-11.247, 0.999, 10.532], [-14.852, 9.491, 10.532], [-2.596, 6.993, 10.532], [-3.028, 4.496, 10.532], [-1.009, 1.498, 10.532], [-4.614, 9.99, 10.532], [-5.047, 7.493, 10.532], [-5.479, 4.995, 10.532], [-3.461, 1.998, 10.532], [-7.066, 10.49, 10.532], [-7.498, 7.992, 10.532], [-7.931, 5.495, 10.532], [-5.912, 2.498, 10.532], [-6.345, 0.0, 10.532], [-6.921, 3.996, 8.738], [-8.508, 9.491, 8.738], [-8.94, 6.993, 8.738], [-9.373, 4.496, 8.738], [-7.354, 1.498, 8.738], [-10.959, 9.99, 8.738], [-11.391, 7.493, 8.738], [-11.824, 4.995, 8.738], [-9.805, 1.998, 8.738], [-13.41, 10.49, 8.738], [-13.843, 7.992, 8.738], [-1.586, 5.495, 8.738], [-12.257, 2.498, 8.738], [0.0, 0.0, 8.738], [-3.605, 8.492, 8.738], [-4.037, 5.994, 8.738], [-2.019, 2.997, 8.738], [-2.451, 0.5, 8.738], [-6.056, 8.991, 8.738], [-6.489, 6.494, 8.738], [-4.47, 3.496, 8.738], [-4.903, 0.999, 8.738], [-5.479, 4.995, 6.999], [-7.066, 10.49, 6.999], [-7.498, 7.992, 6.999], [-7.931, 5.495, 6.999], [-5.912, 2.498, 6.999], [-6.345, 0.0, 6.999], [-9.95, 8.492, 6.999], [-10.382, 5.994, 6.999], [-8.363, 2.997, 6.999], [-8.796, 0.5, 6.999], [-12.401, 8.991, 6.999], [-12.833, 6.494, 6.999], [-10.815, 3.496, 6.999], [-11.247, 0.999, 6.999], [-14.852, 9.491, 6.999], [-2.596, 6.993, 6.999], [-13.266, 3.996, 6.999], [-1.009, 1.498, 6.999], [-4.614, 9.99, 6.999], [-5.047, 7.493, 6.999], [-3.028, 4.496, 6.999], [-3.461, 1.998, 6.999]]}}], "notes_on_the_results": {"notes": ["the sheet is chemically bound, by over 1 J/m², so mixed states may lie in its gap, and the barriers only say where the free sheet's edges would lie"]}, "run_times": ["starting structure from the learned potential PET-MAD, 2 runs (158 to 180 atoms): 122 to 131 s each on 16 vCPUs (AMD EPYC).", "r²SCAN+rVV10 relaxation in our DFT code, 2 runs (158 to 180 atoms): 896 to 2,326 s each on 60 vCPUs (AMD EPYC).", "r²SCAN+rVV10 single point in our DFT code, 2 runs (158 to 180 atoms): 455 to 614 s each on 60 vCPUs (AMD EPYC).", "r²SCAN+rVV10 single points on the whole and its two parts in our DFT code, 2 runs (158 to 180 atoms): 311 to 379 s each on 60 vCPUs (AMD EPYC)."]}